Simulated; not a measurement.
{"formula": "Gd2Mo2O7", "space_group": "I4_1/a", "property": "refractive index and optical absorption", "method": {"name": "r²SCAN+U by independent particles, moved to HSE06's gap, without excitons, local fields, phonons or spin–orbit coupling", "program": "dft", "known_error": "We have no test on magnets, and in our tests on 54 other crystals with direct gaps over 1.2 eV, it missed the refractive index measured below the gap by 3% on average."}, "notes": ["In a magnet one shift for all transitions is crude, and those within an ion's own shell, which colour many such crystals, are missing. r²SCAN+U misplaces the f levels of Gd, so the transitions from or to them are unreliable.", "The onsets share the error of HSE06's gap. In our one test on a magnet of a 4d or 5d metal HSE06's gap was about 2 eV wider than the measured one, and in 44 magnetic insulators of 3d metals it missed by 0.7 eV on average.", "Coordinates of k are in the reciprocal axes of the conventional cell.", "The remaining notes are on the crystal's structure and ground state.", "The gap in r²SCAN+U may be too narrow, but a U on Mo or W can also open a gap in a crystal that is really a metal.", "r²SCAN+U can choose the wrong magnetic order, or give one to a crystal that really has none.", "With a U, an order of the d orbitals can distort a crystal far more than it really does."], "caution": "Some of these results are doubtful; see the notes after them.", "structure": {"origin_choice": 2, "cell": {"a": 7.346, "c": 10.361}, "sites": [["Gd", "8c", 0, 0, 0], ["Mo", "8d", 0, 0, 0.5], ["O", "4a", 0, 0.25, 0.125], ["O", "8e", 0, 0.25, 0.4153], ["O", "16f", 0.2086, 0.0366, 0.6328]], "relaxed_in": "r²SCAN+U (U = 2.7 eV on Mo)", "starting_structure": "a calculated one from the Materials Project"}, "values": {"refractive_index_at_long_wavelengths": 2.42, "electronic_permittivity": 5.87, "refractive_index_at_589_nm": 2.33, "refractive_index_at_589_nm_by_polarisation": {"across c": 2.34, "along c": 2.31}, "birefringence_at_long_wavelengths": 0.008, "birefringence_at_589_nm": 0.03, "abbe_number": null, "onset_of_direct_absorption_at_1_per_μm_eV": 1.41, "onset_above_band_gap_eV": 0.5, "onset_of_direct_absorption_at_10_per_μm_eV": 1.94, "direct_absorption_at_589_nm_per_μm": 11, "efficiency_of_an_ideal_solar_cell_0.5_μm_thick_by_direct_absorption_percent": 17.9}, "ground_state": {"method": "r²SCAN+U", "program": "dft", "energy_above_hull_meV_per_atom": 0, "magnetic_order": "ferromagnetic"}, "notes_on_the_results": {"notes": ["Every transition is moved up by 0.18 eV, which makes the least direct gap 1.40 eV, as in HSE06. The band gap in HSE06 is 0.91 eV, and without phonons nothing is absorbed between the two.", "The transition across r²SCAN+U's least direct gap, at a point near k = (0.24, 0.64, 0), is weak: its Kane energy 2|p|²/m is 0.11 eV, as a mean over polarisations (0.17 across c and 0.00 along c). No transition at that point up to 3.0 eV higher has a mean Kane energy of 1 eV.", "The polarisations' onsets lie close together: their spread, from where one reaches 1 per μm to where all do, is 0.02 eV.", "Up to 8 eV, the mean ε₂, smoothed, has peaks of 2.6 at 2.1 eV and 5.2 at 5.8 eV.", "Light of 589 nm lies above the direct gap, so the index there is the real part of a complex one, which we haven't tested and which can change fast with the wavelength. The mean index doesn't rise from 656 nm to 486, where it is 2.59 and 2.04, so it has no Abbe number.", "Sunlight (AM1.5G) offers 52.1 mA/cm² above the band gap of 0.91 eV, of which a film 500 nm thick on a mirror, with no reflection at its front, absorbs 31.7. With only the radiative loss of a perfect absorber with that gap, a film's efficiency would be 17.9%. That counts only direct absorption. With so indirect a gap a real film also absorbs with a phonon's help, as silicon does, and could be far more efficient.", "HSE06 can hold up moments and open a false gap in a compound of a 4d or 5d metal that is really a metal, as many ruthenates and molybdates are.", "The remaining notes are on the crystal's structure and ground state.", "The crystal's relaxation began in space group Fd-3m with 22 atoms in the primitive cell, and didn't keep that symmetry.", "One compound that might be among its lowest competing phases, Gd₄Mo₄O₁₁ (from the Materials Project, space group Pbam, with 76 atoms in its primitive cell), went uncalculated, so the energy above the hull may be too low."]}, "run_times": {"this_property": ["HSE06 single point with band energies, 2 runs (22 atoms, 3×3×3 k-mesh, bands at 2 k-points, spin-polarised): 2.3 to 3.6 min each on 16 vCPUs (AMD EPYC).", "PBEsol+U single point, 2 runs (22 atoms, 2×2×2 k-mesh, spin-polarised): 15 to 22 s each on 4 vCPUs (Intel Xeon).", "PBEsol+U search for the lowest filling of the orbitals (22 atoms, 2×2×2 k-mesh, spin-polarised, light settings): 61 s on 4 vCPUs (AMD EPYC).", "r²SCAN+U single point with independent-particle optics, 2 runs (22 atoms, 5×5×5 k-mesh, spin-polarised): 40 s (1 k-point for the optics, 96 empty bands) and 4.9 min (131 empty bands) on 16 vCPUs (AMD EPYC).", "Together these used 3.2 vCPU-hours."]}}